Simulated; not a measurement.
{"formula": "Y5Ir4Ag", "space_group": "P4/mmm", "property": "electric field gradients and quadrupole couplings", "method": {"name": "r²SCAN", "program": "dft", "known_error": "In our tests on 74 crystals, none a known magnet or with a U, 83 quadrupole couplings lay typically 10% from the measured ones, but small ones can be far off, and in four salts with nearly degenerate d orbitals Fe's Mössbauer splittings were mostly 1.6 to 3 times too large."}, "notes": ["Spin–orbit coupling is left out, which can move the gradients at and beside Ir. In our tests it moved some heavy elements' by next to nothing, and Bi's in Bi₂Se₃ by over half.", "The gradients are those of the magnetic state, whose order, uneven filling of the orbitals or slight distortion can give a site a gradient or an asymmetry that the structure's symmetry forbids. An NQR line leaves out the hyperfine field of that order, which would split it."], "caution": "Some of these results are doubtful; see the notes after them.", "values": {"sites": null}, "structure": {"cell": {"a": 3.415, "c": 17.773}, "sites": [["Y", "1a", 0, 0, 0], ["Y", "2g", 0, 0, 0.1927], ["Y", "2g", 0, 0, 0.3853], ["Ir", "2h", 0.5, 0.5, 0.097], ["Ir", "2h", 0.5, 0.5, 0.2926], ["Ag", "1d", 0.5, 0.5, 0.5]], "relaxed_in": "r²SCAN", "starting_structure": "a calculated one from the Alexandria database"}, "ground_state": {"method": "r²SCAN", "program": "dft", "energy_above_hull_meV_per_atom": 6, "magnetic_order": "antiferromagnetic", "kind_of_order_is_decided_in_this_method": false}, "notes_on_the_results": {"notes": ["The gradients are for atoms at rest. Vzz is the tensor's principal value of largest size, in 10²¹ V/m², and η its asymmetry. C_Q is the size of eQVzz/h, for ¹⁹¹Ir, which has spin 3/2 and Q = +816 mb (Stone, IAEA, INDC(NDS)-0833, 2021). A site's number counts its element's sites in the structure's order. None is given as a value, since a gradient at Ir didn't settle.", "The gradient at Ir1 didn't settle, since its Vzz of about −0.72 changes by 0.20 on a coarser mesh of k-points.", "At Ir2, Vzz = −0.30 along c and η = 0, so ¹⁹¹Ir has C_Q = 5.97 MHz and its NQR line at 2.99 MHz.", "By Löwdin's projections, Ir2's d orbitals hold 8.13 electrons, and dxy + dx²−y² − (dxz + dyz)/2 − dz² is −0.04, with z along the axis of Vzz. These counts move charge from anions to cations, so they compare only between sites with like neighbours, and to about 0.03 electron. A positive imbalance makes Vzz more positive, but uneven p orbitals, which aren't counted, often outweigh it.", "Vzz at other sites: Y1 −0.42, Y2 −0.55, Y3 −1.11, Ag +3.35.", "At another element's site that isn't called unsure, a coarser mesh of k-points may change the gradient by up to a quarter, or by 0.04 × 10²¹ V/m² where it is small.", "The remaining notes are on the crystal's structure and ground state.", "The magnetic order is undecided, since the lowest states are too close to rank with confidence. DFT often gives a metal weak moments that the real one lacks, so this one's may not be real."]}, "run_times": {"this_property": ["r²SCAN single point with electric field gradients, 2 runs (10 atoms, spin-polarised, 800 eV cutoff): 5.6 min (900 k-points) and 8.2 min (1,944 k-points) on 16 vCPUs (AMD EPYC).", "r²SCAN single point (10 atoms, 400 k-points, spin-polarised): 3.5 min on 4 vCPUs (AMD EPYC).", "Together these used 3.9 vCPU-hours."]}}